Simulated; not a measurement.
{"formula": "Na2PtH4", "space_group": "I4/mmm", "property": "phonon spectrum", "method": {"name": "harmonic phonons by finite displacements in r²SCAN", "program": "The DFT code for the forces and phonopy 4.13 for the interpolation, with our own scripts for the force constants and sums", "known_error": "In our tests of r²SCAN on insulators without moments, the highest optical frequency at Γ, without any longitudinal shift, was typically 1.3% from the measured one (91 crystals) and the entropy at 298 K 1.2% (62), with nine in ten within about 6 and 4%, but one soft polar mode was 30% too low."}, "notes": ["The force constants are from frozen waves at 13 distinct wavevectors, on a superlattice that is at least 19 Å across.", "The LO–TO splitting is from Born charges and ε∞ found by perturbation theory with r²SCAN.", "The sums over the modes are given whether or not the crystal survives to each temperature, and leave out anharmonicity and thermal expansion.", "An instability between the calculated wavevectors could be missed, as could a weak one to a uniform strain.", "The Debye temperature is that of a Debye spectrum with the same mean frequency, and can lie far from the usual one, which rests on the sound waves.", "The dispersion's lines are in the reciprocal axes of the conventional cell, and run from Γ up to the wave that doubles the primitive cell. A point with * is interpolated, which is least sure for the lowest branches, and can make a real mode imaginary. At ζ = 0 the longitudinal modes have their shift for that direction.", "Wavevectors q are in the reciprocal axes of the conventional cell.", "The values leave out spin–orbit coupling.", "The remaining notes are on the crystal's structure and ground state.", "The gap in r²SCAN is typically 20 to 30% too narrow, by our tests.", "With spin–orbit coupling a gap in r²SCAN is usually too narrow, so it needn't be nearer the real one than the gap without."], "structure": {"cell": {"a": 5.209, "c": 6.627}, "sites": [["Na", "4d", 0, 0.5, 0.25], ["Pt", "2a", 0, 0, 0], ["H", "8h", 0.2231, 0.2231, 0]], "relaxed_in": "r²SCAN", "starting_structure": "a measured one, of the deuterated compound, from the Crystallography Open Database"}, "values": {"has_imaginary_modes": false, "highest_frequency_cm-1": 2109, "optical_frequencies_at_gamma_cm-1": [141, 141, 149, 149, 151, 190, 425, 465, 465, 858, 890, 892, 920, 920, 1747, 1747, 2095, 2106], "frequencies_at_zone_boundary_cm-1": {"q = (1/2, 0, 1/2)": [43, 55, 87, 144, 148, 148, 150, 174, 184, 405, 450, 452, 864, 884, 896, 912, 923, 1698, 1796, 2101, 2103], "q = (0, 0, 1)": [59, 59, 92, 127, 127, 139, 167, 167, 242, 348, 348, 428, 867, 889, 902, 920, 920, 1744, 1744, 2094, 2109], "q = (1/2, 1/2, 0)": [63, 75, 86, 108, 117, 123, 156, 197, 212, 367, 473, 474, 864, 879, 896, 914, 914, 1746, 1748, 2099, 2108]}, "dispersion_cm-1": {"(ζ, 0, 0)": {"ζ = 0": [0, 0, 0, 141, 149, 149, 151, 189, 190, 425, 465, 465, 858, 890, 892, 920, 922, 1747, 1818, 2095, 2106], "ζ = 1/4*": [25, 25, 52, 136, 145, 145, 155, 181, 198, 437, 445, 461, 860, 888, 893, 916, 922, 1726, 1819, 2097, 2105], "ζ = 1/2": [45, 51, 80, 131, 138, 144, 152, 170, 212, 403, 428, 450, 864, 885, 897, 912, 923, 1698, 1809, 2101, 2103], "ζ = 3/4*": [56, 73, 78, 130, 131, 135, 161, 167, 230, 364, 378, 439, 866, 887, 901, 917, 922, 1721, 1773, 2097, 2107], "ζ = 1": [59, 59, 92, 127, 127, 139, 167, 167, 242, 348, 348, 428, 867, 889, 902, 920, 920, 1744, 1744, 2094, 2109]}, "(ζ, ζ, 0)": {"ζ = 0": [0, 0, 0, 141, 149, 149, 151, 189, 190, 425, 465, 465, 858, 890, 892, 920, 922, 1747, 1818, 2095, 2106], "ζ = 1/8*": [18, 25, 35, 137, 140, 145, 156, 191, 192, 432, 453, 466, 859, 889, 893, 919, 921, 1747, 1806, 2098, 2106], "ζ = 1/4": [35, 48, 62, 131, 133, 137, 154, 194, 199, 417, 449, 469, 861, 884, 894, 918, 918, 1747, 1787, 2101, 2103], "ζ = 3/8*": [52, 66, 80, 121, 123, 127, 154, 196, 208, 381, 466, 472, 863, 880, 896, 915, 916, 1746, 1763, 2100, 2105], "ζ = 1/2": [63, 75, 86, 108, 117, 123, 156, 197, 212, 367, 473, 474, 864, 879, 896, 914, 914, 1746, 1748, 2099, 2108]}, "(0, 0, ζ)": {"ζ = 0": [0, 0, 0, 141, 141, 149, 149, 189, 204, 425, 465, 465, 858, 890, 896, 920, 920, 1747, 1747, 2095, 2106], "ζ = 1/4*": [19, 19, 40, 137, 137, 153, 153, 183, 208, 425, 452, 452, 859, 890, 897, 920, 920, 1747, 1747, 2093, 2105], "ζ = 1/2": [38, 38, 70, 135, 135, 157, 157, 167, 222, 413, 413, 426, 862, 889, 899, 920, 920, 1746, 1746, 2094, 2107], "ζ = 3/4*": [53, 53, 87, 130, 130, 147, 163, 163, 236, 368, 368, 427, 866, 889, 900, 920, 920, 1744, 1744, 2095, 2109], "ζ = 1": [59, 59, 92, 127, 127, 139, 167, 167, 242, 348, 348, 428, 867, 889, 902, 920, 920, 1744, 1744, 2094, 2109]}}, "density_of_states": {"bin_width_cm-1": 200, "percent_of_modes": [40, 5, 12, 0, 24, 0, 0, 0, 9, 0, 10]}, "mean_frequency_cm-1": 696, "mean_frequency_by_element_cm-1": {"Na": 156, "Pt": 87, "H": 1117}, "debye_temperature_of_the_mean_frequency_K": 1334, "widest_gap_cm-1": 775, "branch_groups": [{"branches": 3, "range_cm-1": [0, 92], "kinetic_energy_percent": {"Pt": 90}}, {"branches": 6, "range_cm-1": [108, 242], "kinetic_energy_percent": {"Na": 95}}, {"branches": 3, "range_cm-1": [348, 474], "kinetic_energy_percent": {"H": 99}}, {"branches": 1, "range_cm-1": [858, 867], "kinetic_energy_percent": {"H": 100}}, {"branches": 2, "range_cm-1": [879, 902], "kinetic_energy_percent": {"H": 99}}, {"branches": 2, "range_cm-1": [912, 923], "kinetic_energy_percent": {"H": 99}}, {"branches": 2, "range_cm-1": [1698, 1819], "kinetic_energy_percent": {"H": 99}}, {"branches": 2, "range_cm-1": [2093, 2109], "kinetic_energy_percent": {"H": 100}}], "zero_point_energy_meV_per_atom": 129.3, "vibrational_free_energy_meV_per_atom": {"50 K": 129, "100 K": 126, "200 K": 115, "298 K": 98, "600 K": 18, "1000 K": -134}, "vibrational_entropy_J_per_K_mol_atoms": {"50 K": 2.7, "100 K": 7.1, "200 K": 14.2, "298 K": 19.4, "600 K": 31.1, "1000 K": 41.6}, "isochoric_heat_capacity_J_per_K_mol_atoms": {"50 K": 4.5, "100 K": 8.3, "200 K": 12.0, "298 K": 14.4, "600 K": 19.0, "1000 K": 21.9}, "isochoric_specific_heat_at_298_K_J_per_g_K": 0.411, "mean_on_site_force_constant_N_per_m": {"Na": 36, "Pt": 370, "H": 96}, "rms_displacement_along_one_axis_at_298_K_Å": {"Na": 0.144, "Pt": 0.114, "H": 0.191}, "rms_displacement_along_one_axis_at_0_K_Å": {"Na": 0.072, "Pt": 0.038, "H": 0.148}, "rms_displacement_by_axis_at_298_K_Å": {"Na": {"c": 0.136, "perpendicular to c": 0.148}, "Pt": {"c": 0.112, "perpendicular to c": 0.115}, "H": {"c": 0.225, "perpendicular to c": 0.172}}}, "ground_state": {"method": "r²SCAN", "program": "dft", "energy_above_hull_meV_per_atom": 0, "magnetic_order": "none"}, "notes_on_the_results": {"notes": ["The optical frequencies at Γ are without the shift of the longitudinal modes, which takes none above the highest.", "The zone's boundary is listed only where a wave doubles the cell. The softest mode there has 89% of its kinetic energy on Pt, and moves the atoms mostly perpendicular to c."]}, "run_times": {"this_property": ["r²SCAN single point, 7 runs (7 atoms, 256 k-points): 7 to 17 s each on 4 vCPUs (AMD EPYC), summing to 1.7 min.", "r²SCAN single point, 58 runs: from 7 s (14 atoms, 128 k-points) to 21 s (28 atoms, 64 k-points) on 16 vCPUs (AMD EPYC), summing to 12 min.", "r²SCAN DFPT permittivity and Born charges with their ground state (7 atoms, 192 k-points, further k-points of its own for the field's response): 14 s on 4 vCPUs (AMD EPYC).", "phonopy, phonon spectrum and thermal properties from given force constants (7 atoms): 3 s on 4 vCPUs (Intel Xeon).", "phonopy, phonon density of states from given force constants (7 atoms): 2 s on 4 vCPUs (Intel Xeon).", "phonopy, phonon dispersion from given force constants (7 atoms): 1 s on 4 vCPUs (Intel Xeon).", "Together these used 3.4 vCPU-hours."]}}